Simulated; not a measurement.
{"formula": "Pd5In6", "space_group": "Immm", "property": "plasma frequency and Fermi velocity", "method": {"name": "r²SCAN", "program": "The DFT code and BoltzTraP2 26.3.1", "known_error": "In our tests on 28 metals, its plasma frequencies missed the measured ones by 13% in the median and were mostly too high, most of all in the magnets Fe and FeSn, at 1.7 and 2.6 times the measured."}, "notes": ["BoltzTraP2 interpolated the bands from 3112 irreducible k-points. The sums over the Fermi surface are at 300 K, without spin–orbit coupling. The plasma frequency is Drude's, unscreened. All electrons are taken to have one mean free path λ, which isn't calculated. Correlations that make electrons heavier are left out."], "values": {"plasma_frequency_eV": 5.47, "rms_fermi_velocity_1e5_m_per_s": 8.47, "resistivity_times_mean_free_path_1e-16_ohm_m2": 14.4, "lowest_plasma_frequency_eV": 4.68, "highest_plasma_frequency_eV": 5.94, "resistivity_times_mean_free_path_along_best_axis_1e-16_ohm_m2": 12.4, "resistivity_times_mean_free_path_along_worst_axis_1e-16_ohm_m2": 18.9}, "structure": {"cell": {"a": 4.565, "b": 6.582, "c": 13.592}, "sites": [["Pd", "2a", 0, 0, 0], ["Pd", "4i", 0, 0, 0.3304], ["Pd", "4j", 0.5, 0, 0.1683], ["In", "4h", 0, 0.2379, 0.5], ["In", "8l", 0, 0.2554, 0.1619]], "relaxed_in": "r²SCAN", "starting_structure": "a calculated one from the Alexandria database"}, "ground_state": {"method": "r²SCAN", "program": "dft", "energy_above_hull_meV_per_atom": 22, "magnetic_order": "none"}, "notes_on_the_results": {"notes": ["The plasma frequency is 5.94 eV along a, 5.73 along b and 4.68 along c, with a root mean square of 5.47. On their own k-mesh, these sums have 0.30 states per eV and atom at the Fermi level.", "The resistivity times λ is 12.4 × 10⁻¹⁶ Ω m² along a, 13.3 along b and 18.9 along c, with a harmonic mean of 14.4."]}, "run_times": {"this_property": ["r²SCAN single point with band energies, 11 runs (11 atoms, 240 k-points): from 12 s (bands at 66 k-points) to 34 s (bands at 1,173 k-points) on 16 vCPUs (AMD EPYC), summing to 4.2 min.", "BoltzTraP2, band interpolation and Boltzmann transport, 5 runs (11 atoms, 7 bands): from 8 s (66 irreducible k-points) to 56 s (3,112 irreducible k-points) on 4 vCPUs, summing to 95 s.", "Together these used 73 vCPU-minutes."]}}